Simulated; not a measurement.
{"formula": "V6CoPd", "space_group": "Pm-3", "property": "optical response and colour of a metal", "method": {"name": "r²SCAN", "program": "dft", "known_error": "In our tests on 21 metals, its reflectance near 633 nm missed the measured one by 4 percentage points in the median, but by 19 to 28 in copper, TiN and AuAl₂, and in an earlier test by 38 in VN."}, "notes": ["The spectrum is that of independent particles, without local fields or spin–orbit coupling. The free electrons' damping isn't calculated, but taken as 0.1 eV. The transitions between bands are smeared by 0.1 eV, and their lifetimes, which would smooth peaks and dips, are left out.", "A reflectance is a flat surface's at normal incidence, and the colour is that of its mirror reflection in daylight. They and ε are means over polarisations. The film is free-standing and has that mean ε, and the sunlight is AM1.5G. The sphere is far smaller than the wavelength, and a value for a range is a mean over photon energy. The dip is the lowest clear local minimum from 390 to 750 nm, and its place is only rough.", "These are the figures of the magnetic order that is given, and can change much with that order. The plasma energy and colour can be far off if the moments are false.", "The lowest plasmon is taken as the first energy at which ε₁ rises through zero with an ε₂ under 2, or under 5 if that zero is sharp. The strongest peak of energy loss can lie far higher. Over 8 eV ε₁ often grazes zero, so the plasmon can be many eV wide, and another zero could have counted. Its energy hasn't been tested against measurement.", "The remaining notes are on the crystal's structure and ground state.", "r²SCAN puts the magnetic metals Cr, Fe and Co too low in energy beside many of their compounds, so one that has been made can seem unstable, most of all where that element is among its competing phases.", "r²SCAN can give a metal moments that are too large, or that the real one lacks, and can choose the wrong order."], "values": {"unscreened_plasma_energy_of_free_electrons_eV": 3.02, "lowest_plasmon_eV": 11.24, "interband_onset_eV": null, "reflectance_percent": {"450 nm": 60, "550 nm": 68, "633 nm": 73, "650 nm": 73}, "permittivity_at_633_nm": {"ε1": -20, "ε2": 39}, "dip_in_reflectance": {"wavelength_nm": 390, "reflectance_percent": 55}, "interband_ε2": {"0.5 eV": 115, "0.75 eV": 82, "1 eV": 65, "1.25 eV": 66, "1.5 eV": 56, "2 eV": 35, "3 eV": 17, "5 eV": 9.1}, "plasmonic_quality_−ε1/ε2_at_633_nm": 0.51, "colour_CIELAB": {"L*": 86, "a*": 1, "b*": 7, "C*": 7}, "sunlight_absorbed_by_an_opaque_piece_percent": 32, "daylight_through_a_10_nm_film_percent": 14, "absorption_of_a_small_sphere_in_water_um2_per_um3": {"400 to 700 nm": 11, "700 to 1350 nm": 2.4}, "mean_interband_ε2_from_800_to_2500_nm": 73}, "structure": {"cell": {"a": 4.705}, "sites": [["V", "6f", 0.2437, 0, 0.5], ["Co", "1a", 0, 0, 0], ["Pd", "1b", 0.5, 0.5, 0.5]], "relaxed_in": "r²SCAN", "starting_structure": "a calculated one, made by putting other elements into a structure from the Materials Project or the Crystallography Open Database and relaxing it with the learned potential PET-OMat"}, "ground_state": {"method": "r²SCAN", "program": "dft", "energy_above_hull_meV_per_atom": 26, "magnetic_order": "ferromagnetic"}, "notes_on_the_results": {"notes": ["The mean ε₁ first rises through zero at 0.34 eV, but with an ε₂ of 163 that is too damped to count as a plasmon. The lowest zero that is sharp, or has little loss, is the plasmon at 11.24 eV.", "The mean ε₂ of the transitions between bands is already over 1 at 0.3 eV, the lowest energy that is looked at, so no onset is given. A clear window, in which it stays under 1 just above the plasmon, is looked for only where the plasmon lies under 5 eV.", "The absorption of a small sphere of it in water has no strong, clear peak between 0.5 and 5 eV, but rises to 55 μm² per μm³ by 5 eV. The sphere's plasmon needs ε₁ near −3.5 and a small ε₂."]}, "run_times": {"this_property": ["r²SCAN single point with independent-particle optics (8 atoms, 864 k-points, 132 bands, k·p interpolation between the k-points, spin-polarised): 2.0 min on 4 vCPUs (AMD EPYC)."]}}